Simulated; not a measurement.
{"formula": "AgBiSe2", "space_group": "P-3m1", "property": "refractive index and optical absorption", "method": {"name": "r²SCAN with spin–orbit coupling, by independent particles, with the shift that would give HSE06's gap without the coupling, and without excitons, local fields or phonons", "program": "dft", "known_error": "In our tests it missed 15 measured gaps of compounds of Tl, Pb or Bi by 0.4 eV on average, mostly too low, and eight refractive indices were 4% too high."}, "notes": ["Each transition is smeared by 0.1 eV, which limits how well an onset is placed.", "The remaining notes are on the crystal's structure and ground state.", "A crystal with this formula and space group has been made, but this one began from another, predicted structure, and needn't have the same arrangement of atoms.", "r²SCAN+rVV10 puts Cu's and Ag's filled d levels too high, so such a compound's gap is typically 0.6 to 1.1 eV too narrow, and can close.", "With spin–orbit coupling a gap in r²SCAN+rVV10 is usually too narrow, so it needn't be nearer the real one than the gap without."], "structure": {"cell": {"a": 4.105, "c": 6.785}, "sites": [["Ag", "1a", 0, 0, 0], ["Bi", "1b", 0, 0, 0.5], ["Se", "2d", "1/3", "2/3", 0.2376]], "relaxed_in": "r²SCAN+rVV10", "starting_structure": "a calculated one from the Alexandria database"}, "values": {"refractive_index_at_long_wavelengths": 4.57, "electronic_permittivity": 20.9, "refractive_index_at_589_nm": 3.91, "refractive_index_at_589_nm_by_polarisation": {"across c": 3.59, "along c": 4.6}, "birefringence_at_long_wavelengths": 0.086, "birefringence_at_589_nm": 1.014, "abbe_number": null, "onset_of_direct_absorption_at_1_per_μm_eV": 1.05, "onset_above_band_gap_eV": 0.56, "onset_of_direct_absorption_at_10_per_μm_eV": 1.18, "direct_absorption_at_589_nm_per_μm": 64, "efficiency_of_an_ideal_solar_cell_0.5_μm_thick_by_direct_absorption_percent": 9.6}, "ground_state": {"method": "r²SCAN+rVV10", "program": "dft", "energy_above_hull_meV_per_atom": 27, "magnetic_order": "none"}, "notes_on_the_results": {"notes": ["Every transition is moved up by 0.26 eV, which without the coupling would make the least direct gap 1.37 eV, as in HSE06. The coupling narrows r²SCAN's least direct gap by 0.32 eV, to 0.79 eV, which the shift makes 1.05 eV. It narrows r²SCAN's band gap by 0.33 eV, and the same change turns the 0.83 eV in HSE06 into 0.50 eV.", "Up to 8 eV, the mean ε₂, smoothed by 0.1 eV, has peaks of 31 at 1.8 eV and 6.2 at 7.2 eV.", "Light of 589 nm lies above the direct gap, so the index there is the real part of a complex one, which we haven't tested and which can change fast with the wavelength. The mean index doesn't rise from 656 nm to 486, where it is 4.83 and 3.76, so it has no Abbe number.", "Sunlight (AM1.5G) offers 66.7 mA/cm² above the band gap of 0.50 eV, of which a film 500 nm thick on a mirror, with no reflection at its front, absorbs 45.5 by direct transitions. With only the radiative loss of a perfect absorber with that gap, a film's efficiency would be 9.6%. With so indirect a gap a real film also absorbs with a phonon's help, as silicon does, and could be far more efficient.", "Without the coupling, by the same functional and shift, absorption would reach 1 per μm at 1.37 eV, which is 0.54 eV above its band gap of 0.83 eV; at 589 nm the absorption would be 47 per μm and the index 5.47; a film's efficiency would be 16.5%.", "The remaining notes are on the crystal's structure and ground state.", "The crystal lies 27 meV per atom above another structure of this formula, one from the Materials Project in space group R-3m."]}, "run_times": {"this_property": ["r²SCAN single point, 2 runs (4 atoms): 5 s (144 k-points) and 7 s (450 k-points) on 4 vCPUs (AMD EPYC).", "r²SCAN single point with band energies, 5 runs (4 atoms, 288 k-points): from 6 s (bands at 15 k-points) to 12 s (bands at 174 k-points) on 4 vCPUs (AMD EPYC), summing to 39 s.", "HSE06 single point with band energies (4 atoms, 196 k-points, bands at 8 k-points): 19 s on 16 vCPUs (AMD EPYC).", "HSE06 single point (4 atoms, 196 k-points): 13 s on 16 vCPUs (AMD EPYC).", "r²SCAN+SOC single point with band energies (4 atoms, 196 k-points, with a search for the band edges over many further k-points): 7 s on 16 vCPUs (AMD EPYC).", "r²SCAN+SOC ground state and band symmetries (4 atoms, 144 k-points): 12 s on 16 vCPUs (AMD EPYC).", "r²SCAN+SOC single point with independent-particle optics (4 atoms, 450 k-points, 28,800-point k-mesh for the optics, 104 bands): 7.7 min on 16 vCPUs (AMD EPYC).", "r²SCAN single point with independent-particle optics (4 atoms, 450 k-points, 28,800-point k-mesh for the optics, 52 bands): 51 s on 16 vCPUs (AMD EPYC).", "r²SCAN single point with independent-particle optics (4 atoms, 450 k-points, 52 bands, k·p interpolation between the k-points): 23 s on 4 vCPUs (AMD EPYC).", "Together these used 2.6 vCPU-hours."]}}